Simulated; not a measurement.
{"formula": "K5OsO6", "space_group": "C2/m", "property": "a calculation that gave no result", "of": {"calculation": "magnetocrystalline anisotropy", "settings": {"functional": "r2SCAN", "self-consistent": false}}, "method": {"name": "magnetocrystalline anisotropy, for the crystal as relaxed in r²SCAN", "program": "dft"}, "notes": ["The remaining notes are on the crystal's structure and ground state.", "The magnetic orders were compared without spin–orbit coupling, which is strong on Os, and can change which is lowest.", "r²SCAN can choose the wrong magnetic order, or give one to a crystal that really has none."], "caution": "The crystal's structure or ground state is in some doubt; see the notes after the results.", "structure": {"cell": {"a": 6.333, "b": 10.868, "c": 6.139, "beta": 110.22}, "sites": [["K", "2a", 0, 0, 0], ["K", "4g", 0, 0.33, 0], ["K", "4h", 0, 0.1661, 0.5], ["Os", "2d", 0, 0.5, 0.5], ["O", "4i", 0.322, 0, 0.6865], ["O", "8j", 0.1885, 0.3744, 0.6947]], "relaxed_in": "r²SCAN", "starting_structure": "a calculated one, made by putting other elements into a structure from the Materials Project or the Crystallography Open Database and relaxing it with the learned potential PET-OMat"}, "ground_state": {"method": "r²SCAN", "program": "dft", "energy_above_hull_meV_per_atom": 0, "magnetic_order": "antiferromagnetic"}, "notes_on_the_results": {"notes": ["The anisotropy is not settled, since second variation couldn't be solved, and self-consistent runs alone aren't made for an order of so low a symmetry. The finest k-mesh has 45 points, with a smearing of 0.05 eV.", "The remaining notes are on the crystal's structure and ground state.", "Without a U, the gap in r²SCAN of a compound with moments on an open d shell can be several times too narrow."]}, "run_times": {"this_calculation": ["r²SCAN single point with force-theorem magnetic anisotropy, stopped by an error (24 atoms, 45 k-points, spin-polarised): 78 s on 16 vCPUs (Intel Xeon).", "r²SCAN single point (24 atoms, 45 k-points, spin-polarised): 21 s on 16 vCPUs (Intel Xeon).", "pymatgen, Ewald sums of magnetic dipoles: 1 s on 4 vCPUs (Intel Xeon).", "Together these used 26 vCPU-minutes."]}}